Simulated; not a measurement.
{"material": "amorphous Ta₀.₉Sc₀.₁O₂.₄ on GaN", "family": "amorphous insulators on GaN and silicon carbide", "design": {"channel": "GaN", "host": "Ta", "guest": "Sc", "share": 0.1, "nitrogen": 0}, "what": "one periodic stack of amorphous Ta₀.₉Sc₀.₁O₂.₄ and GaN(0001), with two interfaces", "formula": "Ga120Sc3Ta27H18N120O81", "method": "Quenched from the melt with the learned potential PET-MAD, and partly relaxed in r²SCAN with the channel's inner planes held. The barriers use this stack's line-up, HSE06 edges for the channel, and dielectric-dependent PBE0 edges for the vibrating glass. The channel is two mirrored halves, whose backs are capped with hydrogen and face each other across a gap.", "check_against_measurements": {"summary": "Barriers for holes were compared with 18 photoemission values from three groups, mostly of simple oxides on GaN. A change of insulator within one group's values was 0.63 eV off, against 1.03 eV for predicting no change, but among the metal oxides alone it was hardly better than predicting no change. Barriers for electrons failed the same check (1.6 eV off, no better than no change), and oxynitrides, the interface's own dipole and the other properties are unchecked.", "properties": {"barrier for holes": {"bar": "missed, with an error in a change of 0.63 eV, where 0.5 was allowed and predicting no change gives 1.03", "least_change_taken_as_resolved": "0.65 eV"}}, "failed": {"barrier for electrons": "an error in a change of 1.63 eV, against a bar of 0.50 and 1.60 for predicting no change"}}, "known_limit": "Against 12 measured cases on GaN and SiC, ten of this method's conduction edges were within about 0.8 eV, as often high as low. MgO's was about 3 eV too low, and that of an oxide of Al and Ti 1.5 eV too high. So a change in the barrier for electrons between insulators was no better than predicting none.", "caveats": ["By our own rule, a cell is partly crystallised if its cations' strongest Bragg peak is over half a perfect crystal's. Glassy ones have 0.15 to 0.4 of it, and some lie between.", "The hybrid's gaps of these glasses can miss those of real films by about 2 eV either way. Silica's is 9.9 eV against a measured 8.9 (Afanas'ev and Stesmans, 2000), and MgO's barriers on GaN are 2.3 eV for holes and 0.1 for electrons, against a measured 1.2 and 2.8 (Supardan and colleagues, 2019)."], "against_photoemission": "This very pair wasn't compared. In the check's Ta₂O₅ on GaN, the insulator's conduction edge over the channel's valence edge is 0.78 eV above one group's measured value, and the barrier for holes is 0.44 eV above one group's measured value. This design may miss by another amount.", "quench_ps": 13.8, "partly_crystallised": false, "strongest_bragg_peak_of_the_cations": 0.335, "barriers_ev": {"electrons": 1.28, "holes": 1.138}, "r2scan_gap_at_one_k_point_ev": 2.395, "largest_force_left_ev_angstrom": 0.048, "structure_from_learned_potential": {"lattice_angstrom": [[9.567, 5.524, 0.0], [-9.567, 5.524, 0.0], [0.0, 0.0, 48.706]], "sites_fractional": [["Ga", 0.997, 0.4963, 0.5762], ["Ga", 0.1626, 0.8296, 0.5732], ["Ga", 0.0016, 0.0025, 0.5732], ["Ga", 0.1645, 0.3347, 0.5756], ["Ga", 0.3299, 0.6671, 0.5774], ["Ga", 0.3305, 0.1722, 0.5771], ["Ga", 0.502, 0.5021, 0.5771], ["Ga", 0.6675, 0.8349, 0.5754], ["Ga", 0.4911, 0.9965, 0.578], ["Ga", 0.6688, 0.3316, 0.5775], ["Ga", 0.8352, 0.6702, 0.576], ["Ga", 0.8303, 0.1644, 0.5729], ["N", 0.1637, 0.6622, 0.5622], ["N", 0.3286, 0.0034, 0.5634], ["N", 0.1664, 0.171, 0.562], ["N", 0.3352, 0.5027, 0.5639], ["N", 0.4975, 0.833, 0.564], ["N", 0.5028, 0.3351, 0.5643], ["N", 0.6672, 0.6665, 0.5628], ["N", 0.8333, 0.9985, 0.5618], ["N", 0.6583, 0.1609, 0.5629], ["N", 0.8329, 0.5018, 0.5637], ["N", 0.9977, 0.8334, 0.5614], ["N", 0.9988, 0.3326, 0.5617], ["Ga", 0.1664, 0.6652, 0.5225], ["Ga", 0.3335, 0.0014, 0.5231], ["Ga", 0.1674, 0.1678, 0.5224], ["Ga", 0.3342, 0.5009, 0.5234], ["Ga", 0.4993, 0.8334, 0.5234], ["Ga", 0.5008, 0.3338, 0.5236], ["Ga", 0.6668, 0.6663, 0.5229], ["Ga", 0.8331, 0.9994, 0.522], ["Ga", 0.6644, 0.1657, 0.523], ["Ga", 0.8333, 0.5002, 0.5233], ["Ga", 0.9992, 0.8327, 0.5219], ["Ga", 0.0006, 0.3338, 0.5222], ["N", 0.0, 0.5, 0.5096], ["N", 0.1667, 0.8333, 0.5096], ["N", 0.0, 0.0, 0.5096], ["N", 0.1667, 0.3333, 0.5096], ["N", 0.3333, 0.6667, 0.5096], ["N", 0.3333, 0.1667, 0.5096], ["N", 0.5, 0.5, 0.5096], ["N", 0.6667, 0.8333, 0.5096], ["N", 0.5, 0.0, 0.5096], ["N", 0.6667, 0.3333, 0.5096], ["N", 0.8333, 0.6667, 0.5096], ["N", 0.8333, 0.1667, 0.5096], ["Ga", 0.0, 0.5, 0.4694], ["Ga", 0.1667, 0.8333, 0.4694], ["Ga", 0.0, 0.0, 0.4694], ["Ga", 0.1667, 0.3333, 0.4694], ["Ga", 0.3333, 0.6667, 0.4694], ["Ga", 0.3333, 0.1667, 0.4694], ["Ga", 0.5, 0.5, 0.4694], ["Ga", 0.6667, 0.8333, 0.4694], ["Ga", 0.5, 0.0, 0.4694], ["Ga", 0.6667, 0.3333, 0.4694], ["Ga", 0.8333, 0.6667, 0.4694], ["Ga", 0.8333, 0.1667, 0.4694], ["N", 0.1667, 0.6667, 0.4563], ["N", 0.3333, 1.0, 0.4563], ["N", 0.1667, 0.1667, 0.4563], ["N", 0.3333, 0.5, 0.4563], ["N", 0.5, 0.8333, 0.4563], ["N", 0.5, 0.3333, 0.4563], ["N", 0.6667, 0.6667, 0.4563], ["N", 0.8333, 1.0, 0.4563], ["N", 0.6667, 0.1667, 0.4563], ["N", 0.8333, 0.5, 0.4563], ["N", 0.0, 0.8333, 0.4563], ["N", 1.0, 0.3333, 0.4563], ["Ga", 0.1667, 0.6667, 0.4161], ["Ga", 0.3333, 1.0, 0.4161], ["Ga", 0.1667, 0.1667, 0.4161], ["Ga", 0.3333, 0.5, 0.4161], ["Ga", 0.5, 0.8333, 0.4161], ["Ga", 0.5, 0.3333, 0.4161], ["Ga", 0.6667, 0.6667, 0.4161], ["Ga", 0.8333, 1.0, 0.4161], ["Ga", 0.6667, 0.1667, 0.4161], ["Ga", 0.8333, 0.5, 0.4161], ["Ga", 0.0, 0.8333, 0.4161], ["Ga", 1.0, 0.3333, 0.4161], ["N", 0.0, 0.5, 0.403], ["N", 0.1667, 0.8333, 0.403], ["N", 0.0, 0.0, 0.403], ["N", 0.1667, 0.3333, 0.403], ["N", 0.3333, 0.6667, 0.403], ["N", 0.3333, 0.1667, 0.403], ["N", 0.5, 0.5, 0.403], ["N", 0.6667, 0.8333, 0.403], ["N", 0.5, 0.0, 0.403], ["N", 0.6667, 0.3333, 0.403], ["N", 0.8333, 0.6667, 0.403], ["N", 0.8333, 0.1667, 0.403], ["Ga", 0.0, 0.5, 0.3628], ["Ga", 0.1667, 0.8333, 0.3628], ["Ga", 0.0, 0.0, 0.3628], ["Ga", 0.1667, 0.3333, 0.3628], ["Ga", 0.3333, 0.6667, 0.3628], ["Ga", 0.3333, 0.1667, 0.3628], ["Ga", 0.5, 0.5, 0.3628], ["Ga", 0.6667, 0.8333, 0.3628], ["Ga", 0.5, 0.0, 0.3628], ["Ga", 0.6667, 0.3333, 0.3628], ["Ga", 0.8333, 0.6667, 0.3628], ["Ga", 0.8333, 0.1667, 0.3628], ["N", 0.1667, 0.6667, 0.3496], ["N", 0.3333, 1.0, 0.3496], ["N", 0.1667, 0.1667, 0.3496], ["N", 0.3333, 0.5, 0.3496], ["N", 0.5, 0.8333, 0.3496], ["N", 0.5, 0.3333, 0.3496], ["N", 0.6667, 0.6667, 0.3496], ["N", 0.8333, 1.0, 0.3496], ["N", 0.6667, 0.1667, 0.3496], ["N", 0.8333, 0.5, 0.3496], ["N", 0.0, 0.8333, 0.3496], ["N", 1.0, 0.3333, 0.3496], ["H", 0.3333, 1.0, 0.3287], ["H", 0.1667, 0.1667, 0.3287], ["H", 0.3333, 0.5, 0.3287], ["H", 0.5, 0.8333, 0.3287], ["H", 0.6667, 0.6667, 0.3287], ["H", 0.6667, 0.1667, 0.3287], ["H", 0.8333, 0.5, 0.3287], ["H", 0.0, 0.8333, 0.3287], ["H", 1.0, 0.3333, 0.3287], ["Ga", 0.0022, 0.5029, 0.0061], ["Ga", 0.1679, 0.8444, 0.0003], ["Ga", 0.999, 0.0043, 0.0001], ["Ga", 0.1752, 0.3381, 0.9993], ["Ga", 0.3383, 0.6696, 0.9997], ["Ga", 0.3383, 0.1751, 0.0013], ["Ga", 0.5024, 0.5035, 0.9999], ["Ga", 0.6695, 0.8354, 0.0004], ["Ga", 0.4992, 0.0044, 0.0003], ["Ga", 0.6666, 0.3374, 0.0011], ["Ga", 0.8384, 0.6739, 0.9994], ["Ga", 0.8274, 0.1616, 0.9992], ["N", 0.1697, 0.6735, 0.0118], ["N", 0.334, 0.0057, 0.0145], ["N", 0.1676, 0.1695, 0.0131], ["N", 0.3362, 0.5038, 0.014], ["N", 0.5013, 0.8374, 0.0128], ["N", 0.5025, 0.3396, 0.0146], ["N", 0.6695, 0.6671, 0.013], ["N", 0.8343, 0.0027, 0.0144], ["N", 0.6671, 0.1711, 0.0132], ["N", 0.8367, 0.5051, 0.0134], ["N", 0.0011, 0.8393, 0.0141], ["N", 0.001, 0.3331, 0.0113], ["Ga", 0.1692, 0.6697, 0.0535], ["Ga", 0.3337, 0.0011, 0.0537], ["Ga", 0.1666, 0.1664, 0.0531], ["Ga", 0.3341, 0.5002, 0.0533], ["Ga", 0.5007, 0.8342, 0.0529], ["Ga", 0.4999, 0.3342, 0.0538], ["Ga", 0.6669, 0.6664, 0.053], ["Ga", 0.8337, 0.9999, 0.0535], ["Ga", 0.6666, 0.1669, 0.0531], ["Ga", 0.8322, 0.501, 0.0539], ["Ga", 0.0, 0.8344, 0.0534], ["Ga", 0.0, 0.331, 0.0532], ["N", 0.0, 0.5, 0.0665], ["N", 0.1667, 0.8333, 0.0665], ["N", 0.0, 0.0, 0.0665], ["N", 0.1667, 0.3333, 0.0665], ["N", 0.3333, 0.6667, 0.0665], ["N", 0.3333, 0.1667, 0.0665], ["N", 0.5, 0.5, 0.0665], ["N", 0.6667, 0.8333, 0.0665], ["N", 0.5, 0.0, 0.0665], ["N", 0.6667, 0.3333, 0.0665], ["N", 0.8333, 0.6667, 0.0665], ["N", 0.8333, 0.1667, 0.0665], ["Ga", 0.0, 0.5, 0.1066], ["Ga", 0.1667, 0.8333, 0.1066], ["Ga", 0.0, 0.0, 0.1066], ["Ga", 0.1667, 0.3333, 0.1066], ["Ga", 0.3333, 0.6667, 0.1066], ["Ga", 0.3333, 0.1667, 0.1066], ["Ga", 0.5, 0.5, 0.1066], ["Ga", 0.6667, 0.8333, 0.1066], ["Ga", 0.5, 0.0, 0.1066], ["Ga", 0.6667, 0.3333, 0.1066], ["Ga", 0.8333, 0.6667, 0.1066], ["Ga", 0.8333, 0.1667, 0.1066], ["N", 0.1667, 0.6667, 0.1198], ["N", 0.3333, 1.0, 0.1198], ["N", 0.1667, 0.1667, 0.1198], ["N", 0.3333, 0.5, 0.1198], ["N", 0.5, 0.8333, 0.1198], ["N", 0.5, 0.3333, 0.1198], ["N", 0.6667, 0.6667, 0.1198], ["N", 0.8333, 1.0, 0.1198], ["N", 0.6667, 0.1667, 0.1198], ["N", 0.8333, 0.5, 0.1198], ["N", 0.0, 0.8333, 0.1198], ["N", 1.0, 0.3333, 0.1198], ["Ga", 0.1667, 0.6667, 0.16], ["Ga", 0.3333, 1.0, 0.16], ["Ga", 0.1667, 0.1667, 0.16], ["Ga", 0.3333, 0.5, 0.16], ["Ga", 0.5, 0.8333, 0.16], ["Ga", 0.5, 0.3333, 0.16], ["Ga", 0.6667, 0.6667, 0.16], ["Ga", 0.8333, 1.0, 0.16], ["Ga", 0.6667, 0.1667, 0.16], ["Ga", 0.8333, 0.5, 0.16], ["Ga", 0.0, 0.8333, 0.16], ["Ga", 1.0, 0.3333, 0.16], ["N", 0.0, 0.5, 0.1731], ["N", 0.1667, 0.8333, 0.1731], ["N", 0.0, 0.0, 0.1731], ["N", 0.1667, 0.3333, 0.1731], ["N", 0.3333, 0.6667, 0.1731], ["N", 0.3333, 0.1667, 0.1731], ["N", 0.5, 0.5, 0.1731], ["N", 0.6667, 0.8333, 0.1731], ["N", 0.5, 0.0, 0.1731], ["N", 0.6667, 0.3333, 0.1731], ["N", 0.8333, 0.6667, 0.1731], ["N", 0.8333, 0.1667, 0.1731], ["Ga", 0.0, 0.5, 0.2133], ["Ga", 0.1667, 0.8333, 0.2133], ["Ga", 0.0, 0.0, 0.2133], ["Ga", 0.1667, 0.3333, 0.2133], ["Ga", 0.3333, 0.6667, 0.2133], ["Ga", 0.3333, 0.1667, 0.2133], ["Ga", 0.5, 0.5, 0.2133], ["Ga", 0.6667, 0.8333, 0.2133], ["Ga", 0.5, 0.0, 0.2133], ["Ga", 0.6667, 0.3333, 0.2133], ["Ga", 0.8333, 0.6667, 0.2133], ["Ga", 0.8333, 0.1667, 0.2133], ["N", 0.1667, 0.6667, 0.2264], ["N", 0.3333, 1.0, 0.2264], ["N", 0.1667, 0.1667, 0.2264], ["N", 0.3333, 0.5, 0.2264], ["N", 0.5, 0.8333, 0.2264], ["N", 0.5, 0.3333, 0.2264], ["N", 0.6667, 0.6667, 0.2264], ["N", 0.8333, 1.0, 0.2264], ["N", 0.6667, 0.1667, 0.2264], ["N", 0.8333, 0.5, 0.2264], ["N", 0.0, 0.8333, 0.2264], ["N", 1.0, 0.3333, 0.2264], ["H", 0.3333, 1.0, 0.2474], ["H", 0.1667, 0.1667, 0.2474], ["H", 0.3333, 0.5, 0.2474], ["H", 0.5, 0.8333, 0.2474], ["H", 0.6667, 0.6667, 0.2474], ["H", 0.6667, 0.1667, 0.2474], ["H", 0.8333, 0.5, 0.2474], ["H", 0.0, 0.8333, 0.2474], ["H", 1.0, 0.3333, 0.2474], ["O", 0.6848, 0.8321, 0.9639], ["Ta", 0.421, 0.4098, 0.8579], ["O", 0.7035, 0.323, 0.614], ["O", 0.5904, 0.9036, 0.7651], ["O", 0.3122, 0.6503, 0.7163], ["O", 0.4498, 0.4165, 0.8208], ["O", 0.6629, 0.3742, 0.9649], ["O", 0.3929, 0.4123, 0.7644], ["O", 0.2132, 0.3466, 0.7157], ["O", 0.0504, 0.3113, 0.8655], ["O", 0.8963, 0.0512, 0.7088], ["Ta", 0.9184, 0.0521, 0.6721], ["O", 0.2197, 0.5234, 0.766], ["O", 0.7576, 0.315, 0.8568], ["O", 0.32, 0.2169, 0.6134], ["Ta", 0.442, 0.8541, 0.8952], ["O", 0.1237, 0.7906, 0.6103], ["O", 0.1033, 0.8799, 0.8534], ["O", 0.1889, 0.917, 0.6539], ["Ta", 0.6202, 0.2911, 0.7442], ["O", 0.4768, 0.1921, 0.9198], ["O", 0.1101, 0.1632, 0.66], ["O", 0.874, 0.6203, 0.8607], ["Ta", 0.3449, 0.5127, 0.9376], ["O", 0.6807, 0.8242, 0.6126], ["O", 0.4278, 0.3157, 0.6638], ["Ta", 0.2723, 0.299, 0.6417], ["Ta", 0.6661, 0.6816, 0.6351], ["O", 0.8847, 0.871, 0.6583], ["O", 0.7043, 0.459, 0.9125], ["Ta", 0.295, 0.8268, 0.6392], ["O", 0.2528, 0.2165, 0.86], ["Ta", 0.5529, 0.1504, 0.8421], ["Ta", 0.4458, 0.3125, 0.7874], ["O", 0.4386, 0.6579, 0.8078], ["Ta", 0.9905, 0.855, 0.9384], ["O", 0.3384, 0.9093, 0.9149], ["O", 0.5575, 0.2545, 0.8122], ["O", 0.3191, 0.7944, 0.7959], ["Ta", 0.2549, 0.6051, 0.7992], ["O", 0.1706, 0.8937, 0.9638], ["Ta", 0.53, 0.8637, 0.7994], ["O", 0.0369, 0.7547, 0.9096], ["Ta", 0.9527, 0.3647, 0.8457], ["O", 0.3851, 0.6567, 0.9081], ["O", 0.3582, 0.0477, 0.8426], ["Ta", 0.3287, 0.4948, 0.7337], ["O", 0.5299, 0.2976, 0.8655], ["O", 0.2518, 0.735, 0.8736], ["O", 0.9868, 0.3598, 0.6592], ["Sc", 0.7493, 0.0344, 0.7374], ["O", 0.4991, 0.5888, 0.7129], ["O", 0.718, 0.5591, 0.6596], ["O", 0.4925, 0.4951, 0.9614], ["O", 0.8811, 0.054, 0.7699], ["Ta", 0.6143, 0.3826, 0.6728], ["Ta", 0.8721, 0.0453, 0.8067], ["O", 0.0132, 0.0257, 0.8229], ["O", 0.3307, 0.5102, 0.8584], ["Ta", 0.822, 0.2769, 0.6352], ["O", 0.3692, 0.2063, 0.9634], ["O", 0.1793, 0.4031, 0.9163], ["O", 0.2876, 0.6646, 0.615], ["O", 0.6064, 0.8952, 0.7114], ["O", 0.5267, 0.5285, 0.6155], ["O", 0.2841, 0.468, 0.6576], ["Ta", 0.7727, 0.9797, 0.9376], ["O", 0.4094, 0.8265, 0.6672], ["O", 0.6238, 0.3831, 0.7111], ["O", 0.0163, 0.5187, 0.874], ["Ta", 0.5389, 0.3639, 0.9377], ["O", 0.5755, 0.7086, 0.6638], ["O", 0.0907, 0.506, 0.8215], ["O", 0.9835, 0.4495, 0.6135], ["O", 0.2058, 0.3432, 0.9622], ["Sc", 0.108, 0.1911, 0.9315], ["O", 0.6086, 0.9255, 0.9163], ["O", 0.3323, 0.6342, 0.963], ["O", 0.4259, 0.4174, 0.9138], ["Ta", 0.7117, 0.4629, 0.8748], ["O", 0.1765, 0.3562, 0.6136], ["Ta", 0.3364, 0.0378, 0.9417], ["O", 0.8907, 0.7088, 0.9633], ["O", 0.1653, 0.0378, 0.924], ["O", 0.4421, 0.1808, 0.757], ["O", 0.828, 0.1557, 0.61], ["O", 0.2757, 0.1553, 0.8023], ["Ta", 0.4765, 0.7376, 0.6946], ["O", 0.6505, 0.4182, 0.7711], ["O", 0.7047, 0.8852, 0.8155], ["O", 0.7961, 0.101, 0.6591], ["Ta", 0.0249, 0.8628, 0.6324], ["O", 0.9886, 0.0125, 0.962], ["O", 0.6924, 0.2738, 0.6649], ["Ta", 0.0665, 0.7221, 0.8741], ["O", 0.0423, 0.0028, 0.6107], ["O", 0.1447, 0.6494, 0.6566], ["Sc", 0.1998, 0.5202, 0.8839], ["O", 0.9266, 0.1238, 0.9175], ["O", 0.5318, 0.9905, 0.8685], ["Ta", 0.1988, 0.0678, 0.8364], ["O", 0.4558, 0.0088, 0.9645], ["O", 0.8803, 0.2101, 0.8196], ["O", 0.7886, 0.1166, 0.9633], ["O", 0.5789, 0.0351, 0.8155], ["O", 0.8501, 0.7055, 0.6152], ["O", 0.428, 0.9551, 0.6141], ["Ta", 0.1449, 0.4987, 0.6402], ["O", 0.6076, 0.552, 0.8685], ["O", 0.7225, 0.2005, 0.7427], ["O", 0.8452, 0.8567, 0.9206]]}, "structure_after_r2scan": {"lattice_angstrom": [[9.567, 5.524, 0.0], [-9.567, 5.524, 0.0], [0.0, 0.0, 48.706]], "sites_fractional": [["Ga", 0.9972, 0.4944, 0.576], ["Ga", 0.1633, 0.8278, 0.5732], ["Ga", 0.0027, 0.0004, 0.5734], ["Ga", 0.165, 0.3329, 0.5757], ["Ga", 0.3303, 0.6651, 0.5773], ["Ga", 0.3312, 0.1708, 0.5771], ["Ga", 0.5036, 0.5007, 0.5767], ["Ga", 0.6684, 0.8329, 0.5755], ["Ga", 0.4921, 0.9948, 0.5781], ["Ga", 0.6693, 0.3297, 0.5771], ["Ga", 0.8361, 0.6682, 0.5756], ["Ga", 0.8307, 0.1627, 0.573], ["N", 0.1643, 0.6605, 0.5621], ["N", 0.3295, 0.0019, 0.5636], ["N", 0.1669, 0.1694, 0.5621], ["N", 0.3358, 0.5009, 0.5639], ["N", 0.4982, 0.8312, 0.5641], ["N", 0.5032, 0.3333, 0.564], ["N", 0.6685, 0.6653, 0.5625], ["N", 0.8344, 0.997, 0.5619], ["N", 0.6591, 0.1589, 0.5628], ["N", 0.8337, 0.5, 0.5635], ["N", 0.9988, 0.832, 0.5612], ["N", 0.9993, 0.3308, 0.5617], ["Ga", 0.1664, 0.665, 0.5225], ["Ga", 0.3336, 0.0013, 0.5232], ["Ga", 0.1673, 0.1677, 0.5224], ["Ga", 0.3341, 0.5007, 0.5234], ["Ga", 0.4994, 0.8332, 0.5235], ["Ga", 0.5008, 0.3336, 0.5236], ["Ga", 0.667, 0.6662, 0.5228], ["Ga", 0.8333, 0.9992, 0.5222], ["Ga", 0.6645, 0.1654, 0.5229], ["Ga", 0.8334, 0.5001, 0.5232], ["Ga", 0.9993, 0.8327, 0.5219], ["Ga", 0.0006, 0.3335, 0.5223], ["N", 0.0, 0.5, 0.5096], ["N", 0.1667, 0.8333, 0.5096], ["N", 0.0, 0.0, 0.5096], ["N", 0.1667, 0.3333, 0.5096], ["N", 0.3333, 0.6667, 0.5096], ["N", 0.3333, 0.1667, 0.5096], ["N", 0.5, 0.5, 0.5096], ["N", 0.6667, 0.8333, 0.5096], ["N", 0.5, 0.0, 0.5096], ["N", 0.6667, 0.3333, 0.5096], ["N", 0.8333, 0.6667, 0.5096], ["N", 0.8333, 0.1667, 0.5096], ["Ga", 0.0, 0.5, 0.4694], ["Ga", 0.1667, 0.8333, 0.4694], ["Ga", 0.0, 0.0, 0.4694], ["Ga", 0.1667, 0.3333, 0.4694], ["Ga", 0.3333, 0.6667, 0.4694], ["Ga", 0.3333, 0.1667, 0.4694], ["Ga", 0.5, 0.5, 0.4694], ["Ga", 0.6667, 0.8333, 0.4694], ["Ga", 0.5, 0.0, 0.4694], ["Ga", 0.6667, 0.3333, 0.4694], ["Ga", 0.8333, 0.6667, 0.4694], ["Ga", 0.8333, 0.1667, 0.4694], ["N", 0.1667, 0.6667, 0.4563], ["N", 0.3333, 1.0, 0.4563], ["N", 0.1667, 0.1667, 0.4563], ["N", 0.3333, 0.5, 0.4563], ["N", 0.5, 0.8333, 0.4563], ["N", 0.5, 0.3333, 0.4563], ["N", 0.6667, 0.6667, 0.4563], ["N", 0.8333, 1.0, 0.4563], ["N", 0.6667, 0.1667, 0.4563], ["N", 0.8333, 0.5, 0.4563], ["N", 0.0, 0.8333, 0.4563], ["N", 1.0, 0.3333, 0.4563], ["Ga", 0.1667, 0.6667, 0.4161], ["Ga", 0.3333, 1.0, 0.4161], ["Ga", 0.1667, 0.1667, 0.4161], ["Ga", 0.3333, 0.5, 0.4161], ["Ga", 0.5, 0.8333, 0.4161], ["Ga", 0.5, 0.3333, 0.4161], ["Ga", 0.6667, 0.6667, 0.4161], ["Ga", 0.8333, 1.0, 0.4161], ["Ga", 0.6667, 0.1667, 0.4161], ["Ga", 0.8333, 0.5, 0.4161], ["Ga", 0.0, 0.8333, 0.4161], ["Ga", 1.0, 0.3333, 0.4161], ["N", 0.0, 0.5, 0.403], ["N", 0.1667, 0.8333, 0.403], ["N", 0.0, 0.0, 0.403], ["N", 0.1667, 0.3333, 0.403], ["N", 0.3333, 0.6667, 0.403], ["N", 0.3333, 0.1667, 0.403], ["N", 0.5, 0.5, 0.403], ["N", 0.6667, 0.8333, 0.403], ["N", 0.5, 0.0, 0.403], ["N", 0.6667, 0.3333, 0.403], ["N", 0.8333, 0.6667, 0.403], ["N", 0.8333, 0.1667, 0.403], ["Ga", 0.0, 0.5, 0.3628], ["Ga", 0.1667, 0.8333, 0.3628], ["Ga", 0.0, 0.0, 0.3628], ["Ga", 0.1667, 0.3333, 0.3628], ["Ga", 0.3333, 0.6667, 0.3628], ["Ga", 0.3333, 0.1667, 0.3628], ["Ga", 0.5, 0.5, 0.3628], ["Ga", 0.6667, 0.8333, 0.3628], ["Ga", 0.5, 0.0, 0.3628], ["Ga", 0.6667, 0.3333, 0.3628], ["Ga", 0.8333, 0.6667, 0.3628], ["Ga", 0.8333, 0.1667, 0.3628], ["N", 0.1667, 0.6667, 0.3496], ["N", 0.3333, 1.0, 0.3496], ["N", 0.1667, 0.1667, 0.3496], ["N", 0.3333, 0.5, 0.3496], ["N", 0.5, 0.8333, 0.3496], ["N", 0.5, 0.3333, 0.3496], ["N", 0.6667, 0.6667, 0.3496], ["N", 0.8333, 1.0, 0.3496], ["N", 0.6667, 0.1667, 0.3496], ["N", 0.8333, 0.5, 0.3496], ["N", 0.0, 0.8333, 0.3496], ["N", 1.0, 0.3333, 0.3496], ["H", 0.3333, 1.0, 0.3287], ["H", 0.1667, 0.1667, 0.3287], ["H", 0.3333, 0.5, 0.3287], ["H", 0.5, 0.8333, 0.3287], ["H", 0.6667, 0.6667, 0.3287], ["H", 0.6667, 0.1667, 0.3287], ["H", 0.8333, 0.5, 0.3287], ["H", 0.0, 0.8333, 0.3287], ["H", 1.0, 0.3333, 0.3287], ["Ga", 0.0014, 0.5014, 0.0058], ["Ga", 0.1668, 0.8416, 0.0001], ["Ga", 0.9985, 0.0019, 0.9998], ["Ga", 0.1737, 0.3356, 0.9997], ["Ga", 0.3375, 0.6672, 0.9993], ["Ga", 0.337, 0.1724, 0.001], ["Ga", 0.5016, 0.5014, 0.9998], ["Ga", 0.6692, 0.8336, 0.0003], ["Ga", 0.4978, 0.0016, 0.0001], ["Ga", 0.6658, 0.3358, 0.0009], ["Ga", 0.8377, 0.6715, 0.9992], ["Ga", 0.8263, 0.1594, 0.9987], ["N", 0.1695, 0.6715, 0.0118], ["N", 0.333, 0.0037, 0.0143], ["N", 0.1669, 0.1672, 0.0131], ["N", 0.3357, 0.502, 0.0139], ["N", 0.5007, 0.8351, 0.0126], ["N", 0.5012, 0.3372, 0.0144], ["N", 0.669, 0.6653, 0.0129], ["N", 0.8341, 0.0011, 0.0141], ["N", 0.6662, 0.1689, 0.0129], ["N", 0.8357, 0.5032, 0.0133], ["N", 0.0005, 0.8373, 0.0139], ["N", 0.9997, 0.3313, 0.0113], ["Ga", 0.1691, 0.6695, 0.0534], ["Ga", 0.3335, 0.001, 0.0536], ["Ga", 0.1665, 0.166, 0.053], ["Ga", 0.3342, 0.5002, 0.0533], ["Ga", 0.5005, 0.8339, 0.0528], ["Ga", 0.4996, 0.334, 0.0537], ["Ga", 0.6668, 0.6662, 0.0529], ["Ga", 0.8336, 0.9998, 0.0534], ["Ga", 0.6664, 0.1666, 0.0529], ["Ga", 0.832, 0.5008, 0.0538], ["Ga", 0.9999, 0.8343, 0.0533], ["Ga", 0.9998, 0.3307, 0.0531], ["N", 0.0, 0.5, 0.0665], ["N", 0.1667, 0.8333, 0.0665], ["N", 0.0, 0.0, 0.0665], ["N", 0.1667, 0.3333, 0.0665], ["N", 0.3333, 0.6667, 0.0665], ["N", 0.3333, 0.1667, 0.0665], ["N", 0.5, 0.5, 0.0665], ["N", 0.6667, 0.8333, 0.0665], ["N", 0.5, 0.0, 0.0665], ["N", 0.6667, 0.3333, 0.0665], ["N", 0.8333, 0.6667, 0.0665], ["N", 0.8333, 0.1667, 0.0665], ["Ga", 0.0, 0.5, 0.1066], ["Ga", 0.1667, 0.8333, 0.1066], ["Ga", 0.0, 0.0, 0.1066], ["Ga", 0.1667, 0.3333, 0.1066], ["Ga", 0.3333, 0.6667, 0.1066], ["Ga", 0.3333, 0.1667, 0.1066], ["Ga", 0.5, 0.5, 0.1066], ["Ga", 0.6667, 0.8333, 0.1066], ["Ga", 0.5, 0.0, 0.1066], ["Ga", 0.6667, 0.3333, 0.1066], ["Ga", 0.8333, 0.6667, 0.1066], ["Ga", 0.8333, 0.1667, 0.1066], ["N", 0.1667, 0.6667, 0.1198], ["N", 0.3333, 1.0, 0.1198], ["N", 0.1667, 0.1667, 0.1198], ["N", 0.3333, 0.5, 0.1198], ["N", 0.5, 0.8333, 0.1198], ["N", 0.5, 0.3333, 0.1198], ["N", 0.6667, 0.6667, 0.1198], ["N", 0.8333, 1.0, 0.1198], ["N", 0.6667, 0.1667, 0.1198], ["N", 0.8333, 0.5, 0.1198], ["N", 0.0, 0.8333, 0.1198], ["N", 1.0, 0.3333, 0.1198], ["Ga", 0.1667, 0.6667, 0.16], ["Ga", 0.3333, 1.0, 0.16], ["Ga", 0.1667, 0.1667, 0.16], ["Ga", 0.3333, 0.5, 0.16], ["Ga", 0.5, 0.8333, 0.16], ["Ga", 0.5, 0.3333, 0.16], ["Ga", 0.6667, 0.6667, 0.16], ["Ga", 0.8333, 1.0, 0.16], ["Ga", 0.6667, 0.1667, 0.16], ["Ga", 0.8333, 0.5, 0.16], ["Ga", 0.0, 0.8333, 0.16], ["Ga", 1.0, 0.3333, 0.16], ["N", 0.0, 0.5, 0.1731], ["N", 0.1667, 0.8333, 0.1731], ["N", 0.0, 0.0, 0.1731], ["N", 0.1667, 0.3333, 0.1731], ["N", 0.3333, 0.6667, 0.1731], ["N", 0.3333, 0.1667, 0.1731], ["N", 0.5, 0.5, 0.1731], ["N", 0.6667, 0.8333, 0.1731], ["N", 0.5, 0.0, 0.1731], ["N", 0.6667, 0.3333, 0.1731], ["N", 0.8333, 0.6667, 0.1731], ["N", 0.8333, 0.1667, 0.1731], ["Ga", 0.0, 0.5, 0.2133], ["Ga", 0.1667, 0.8333, 0.2133], ["Ga", 0.0, 0.0, 0.2133], ["Ga", 0.1667, 0.3333, 0.2133], ["Ga", 0.3333, 0.6667, 0.2133], ["Ga", 0.3333, 0.1667, 0.2133], ["Ga", 0.5, 0.5, 0.2133], ["Ga", 0.6667, 0.8333, 0.2133], ["Ga", 0.5, 0.0, 0.2133], ["Ga", 0.6667, 0.3333, 0.2133], ["Ga", 0.8333, 0.6667, 0.2133], ["Ga", 0.8333, 0.1667, 0.2133], ["N", 0.1667, 0.6667, 0.2264], ["N", 0.3333, 1.0, 0.2264], ["N", 0.1667, 0.1667, 0.2264], ["N", 0.3333, 0.5, 0.2264], ["N", 0.5, 0.8333, 0.2264], ["N", 0.5, 0.3333, 0.2264], ["N", 0.6667, 0.6667, 0.2264], ["N", 0.8333, 1.0, 0.2264], ["N", 0.6667, 0.1667, 0.2264], ["N", 0.8333, 0.5, 0.2264], ["N", 0.0, 0.8333, 0.2264], ["N", 1.0, 0.3333, 0.2264], ["H", 0.3333, 1.0, 0.2474], ["H", 0.1667, 0.1667, 0.2474], ["H", 0.3333, 0.5, 0.2474], ["H", 0.5, 0.8333, 0.2474], ["H", 0.6667, 0.6667, 0.2474], ["H", 0.6667, 0.1667, 0.2474], ["H", 0.8333, 0.5, 0.2474], ["H", 0.0, 0.8333, 0.2474], ["H", 1.0, 0.3333, 0.2474], ["O", 0.6847, 0.8287, 0.9638], ["Ta", 0.4077, 0.3834, 0.8528], ["O", 0.704, 0.3184, 0.6134], ["O", 0.5808, 0.876, 0.764], ["O", 0.3072, 0.626, 0.716], ["O", 0.4335, 0.3898, 0.8158], ["O", 0.6586, 0.3664, 0.9646], ["O", 0.3858, 0.3743, 0.7601], ["O", 0.1999, 0.3208, 0.7127], ["O", 0.0408, 0.2921, 0.865], ["O", 0.8948, 0.0316, 0.7088], ["Ta", 0.917, 0.0421, 0.6722], ["O", 0.2158, 0.4891, 0.7647], ["O", 0.7447, 0.2958, 0.8568], ["O", 0.3195, 0.2139, 0.6133], ["Ta", 0.4388, 0.838, 0.8952], ["O", 0.1263, 0.7864, 0.6101], ["O", 0.0928, 0.8494, 0.8498], ["O", 0.1932, 0.9139, 0.6537], ["Ta", 0.6226, 0.268, 0.7426], ["O", 0.4743, 0.1812, 0.9196], ["O", 0.1079, 0.1535, 0.6596], ["O", 0.8626, 0.5979, 0.8607], ["Ta", 0.338, 0.502, 0.9381], ["O", 0.6845, 0.819, 0.6124], ["O", 0.4256, 0.3089, 0.6637], ["Ta", 0.27, 0.2929, 0.642], ["Ta", 0.6717, 0.6764, 0.6347], ["O", 0.8822, 0.8617, 0.6575], ["O", 0.6887, 0.4478, 0.9113], ["Ta", 0.2977, 0.8227, 0.6393], ["O", 0.2401, 0.1926, 0.8557], ["Ta", 0.5429, 0.1264, 0.8419], ["Ta", 0.4371, 0.2763, 0.7844], ["O", 0.4215, 0.633, 0.8079], ["Ta", 0.9883, 0.8455, 0.9379], ["O", 0.3379, 0.8984, 0.9144], ["O", 0.5447, 0.227, 0.8112], ["O", 0.3018, 0.7625, 0.7916], ["Ta", 0.2393, 0.5754, 0.7974], ["O", 0.1677, 0.8828, 0.9632], ["Ta", 0.5134, 0.8367, 0.798], ["O", 0.0308, 0.7448, 0.9086], ["Ta", 0.9407, 0.3433, 0.8453], ["O", 0.384, 0.643, 0.9072], ["O", 0.3491, 0.0261, 0.8431], ["Ta", 0.3195, 0.4635, 0.7315], ["O", 0.5143, 0.2756, 0.8636], ["O", 0.245, 0.7183, 0.8739], ["O", 0.9843, 0.3568, 0.6591], ["Sc", 0.7455, 0.0087, 0.7372], ["O", 0.4881, 0.5582, 0.7098], ["O", 0.72, 0.5512, 0.6593], ["O", 0.4889, 0.489, 0.9615], ["O", 0.8709, 0.0334, 0.7707], ["Ta", 0.6121, 0.3758, 0.6729], ["Ta", 0.856, 0.0204, 0.8075], ["O", 0.0015, 0.0036, 0.8221], ["O", 0.3165, 0.4822, 0.8565], ["Ta", 0.8198, 0.2709, 0.6351], ["O", 0.3622, 0.1954, 0.9629], ["O", 0.1709, 0.3953, 0.9167], ["O", 0.2875, 0.6597, 0.6148], ["O", 0.6041, 0.8688, 0.7107], ["O", 0.5334, 0.525, 0.6147], ["O", 0.2832, 0.4638, 0.6574], ["Ta", 0.7727, 0.9743, 0.9373], ["O", 0.4077, 0.8137, 0.6672], ["O", 0.6265, 0.37, 0.711], ["O", 0.0111, 0.5016, 0.8729], ["Ta", 0.5309, 0.3523, 0.9378], ["O", 0.5737, 0.696, 0.6628], ["O", 0.0731, 0.477, 0.8196], ["O", 0.9829, 0.4449, 0.6131], ["O", 0.2014, 0.3366, 0.9626], ["Sc", 0.11, 0.1832, 0.9315], ["O", 0.607, 0.9182, 0.9161], ["O", 0.3295, 0.6299, 0.9627], ["O", 0.4088, 0.3964, 0.9153], ["Ta", 0.6963, 0.4431, 0.8737], ["O", 0.1748, 0.3513, 0.6137], ["Ta", 0.3339, 0.0264, 0.941], ["O", 0.888, 0.7008, 0.963], ["O", 0.1632, 0.0265, 0.9234], ["O", 0.4425, 0.1512, 0.754], ["O", 0.8261, 0.1497, 0.61], ["O", 0.2661, 0.1165, 0.7991], ["Ta", 0.4698, 0.7149, 0.6939], ["O", 0.6444, 0.3875, 0.7705], ["O", 0.6871, 0.8599, 0.8149], ["O", 0.7981, 0.0957, 0.6595], ["Ta", 0.0266, 0.8559, 0.6326], ["O", 0.9895, 0.006, 0.9616], ["O", 0.6844, 0.2628, 0.6639], ["Ta", 0.0573, 0.7017, 0.8735], ["O", 0.0438, 0.9951, 0.6106], ["O", 0.1425, 0.6455, 0.6559], ["Sc", 0.1948, 0.5033, 0.883], ["O", 0.9286, 0.1154, 0.9172], ["O", 0.5279, 0.969, 0.8672], ["Ta", 0.187, 0.0385, 0.8336], ["O", 0.4538, 0.0004, 0.9642], ["O", 0.8567, 0.1813, 0.8208], ["O", 0.7903, 0.1134, 0.9628], ["O", 0.5536, 0.005, 0.8139], ["O", 0.854, 0.6996, 0.6145], ["O", 0.4306, 0.9517, 0.6142], ["Ta", 0.1429, 0.4941, 0.6399], ["O", 0.591, 0.5283, 0.8645], ["O", 0.7258, 0.1785, 0.7412], ["O", 0.8428, 0.8488, 0.9205]]}, "definitions": "The barrier for holes is the channel's valence edge less the insulator's, and that for electrons is the insulator's conduction edge less the channel's. By our own rule, the glass's valence edge passes over one filled level for every 20 anions, which in oxides usually puts it 0.2 to 0.7 eV under the highest, and with nitrogen can put it further. Its conduction edge passes over up to as many empty levels that are spread over fewer than ten atoms.", "run_times": ["r²SCAN and HSE06 on the channel's crystal (4 atoms): 11 s on 16 vCPUs (Intel Xeon).", "melt, quench and vibrations of the glass with PET-MAD, 6 runs (102 atoms): 1,667 to 2,326 s each on 4 vCPUs (AMD EPYC).", "r²SCAN relaxation of the glass in the DFT code, 6 runs (102 atoms): 134 to 610 s each on 16 vCPUs (AMD EPYC, Intel Xeon).", "levels of the glass in the DFT code, once with HSE06 and twice with dielectric-dependent PBE0, 6 runs (102 atoms): 219 to 523 s each on 16 vCPUs (AMD EPYC, Intel Xeon).", "melt and quench of the insulator on the channel with PET-MAD, 10 runs (279 atoms): 696 to 2,383 s each on 16 vCPUs (AMD EPYC, Intel Xeon).", "r²SCAN relaxation of the stack in the DFT code, 10 runs (369 atoms): 390 to 768 s each on 16 vCPUs (AMD EPYC, Intel Xeon)."]}